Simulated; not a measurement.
{"formula": "ZrP2S7", "space_group": "Fddd", "property": "dielectric response", "method": {"name": "r²SCAN perturbation theory for the field, and r²SCAN+rVV10 finite displacements for the vibrations, at 0 K", "program": "dft"}, "notes": ["The indices and the reflectance, at normal incidence, hold well below the gap and above the vibrations, and the polarisability is by Clausius and Mossotti's relation. A single permittivity is a mean over directions, and the single index and the reflectance follow from the mean electronic permittivity. The principal indices are listed lowest first, and the birefringence is their spread.", "Tensors have x along a and y in the plane of a and b, and a Born tensor is that of the atom at its site's listed position, with a row for each direction of the field. An element's sites are numbered in the structure's order.", "The listed frequencies are harmonic, at Γ and transverse, with each degenerate set given once. Stability away from Γ wasn't calculated.", "The remaining notes are on the crystal's structure and ground state.", "The gap in r²SCAN+rVV10 is typically 20 to 30% too narrow, by our tests."], "structure": {"origin_choice": 2, "cell": {"a": 8.622, "b": 14.912, "c": 29.794}, "sites": [["Zr", "16g", 0.125, 0.125, 0.0152], ["P", "32h", 0.1294, 0.317, 0.182], ["S", "16f", 0.125, 0.4011, 0.125], ["S", "32h", 0.0318, 0.2836, 0.4242], ["S", "32h", 0.0751, 0.0039, 0.9474], ["S", "32h", 0.0889, 0.3441, 0.732]], "relaxed_in": "r²SCAN+rVV10", "starting_structure": "a calculated one from the Materials Project"}, "values": {"static_permittivity": 7.61, "electronic_permittivity": 5.4, "ionic_permittivity": 2.21, "refractive_index": 2.32, "principal_refractive_indices": [2.128, 2.333, 2.495], "birefringence": 0.367, "reflectance_below_the_gap": 0.159, "electronic_polarisability_Å3_per_formula_unit": 34.0, "static_permittivity_tensor": [[5.58, 0, 0], [0, 8.07, 0], [0, 0, 9.17]], "electronic_permittivity_tensor": [[4.53, 0, 0], [0, 5.44, 0], [0, 0, 6.22]], "born_charges_e": [{"site": "Zr", "mean": 3.51, "tensor": [[2.92, 0.91, 0], [0.71, 4.2, 0], [0, 0, 3.41]]}, {"site": "P", "mean": 2.56, "tensor": [[1.41, -0.38, -1.04], [-0.74, 2.7, 0.64], [-0.23, -1.35, 3.57]]}, {"site": "S1", "mean": -1.32, "tensor": [[-0.18, 0, 0.54], [0, -1.13, 0], [0.03, 0, -2.65]]}, {"site": "S2", "mean": -1.26, "tensor": [[-0.82, -0.38, 0.3], [-0.43, -1.75, -0.47], [0.25, -0.76, -1.21]]}, {"site": "S3", "mean": -1.21, "tensor": [[-0.96, -0.43, -0.47], [-0.41, -1.59, -0.25], [-0.27, 0.09, -1.07]]}, {"site": "S4", "mean": -1.19, "tensor": [[-1.0, 0.18, -0.71], [0.21, -0.89, 0.43], [-0.42, 0.12, -1.67]]}], "infrared_active_frequencies_cm-1": [42, 44, 77, 105, 110, 121, 127, 129, 149, 154, 155, 175, 177, 177, 179, 180, 193, 201, 212, 219, 228, 241, 253, 254, 260, 269, 285, 289, 291, 303, 310, 396, 397, 417, 479, 484, 550, 563, 574, 575, 607, 617, 617], "permittivity_that_each_adds": [0.0, 0.01, 0.02, 0.02, 0.0, 0.0, 0.0, 0.0, 0.05, 0.01, 0.15, 0.0, 0.01, 0.24, 0.03, 0.02, 0.03, 0.07, 0.01, 0.07, 0.01, 0.05, 0.0, 0.01, 0.23, 0.09, 0.06, 0.41, 0.06, 0.0, 0.0, 0.0, 0.13, 0.0, 0.01, 0.21, 0.0, 0.0, 0.03, 0.0, 0.03, 0.01, 0.13], "other_optical_frequencies_cm-1": [50, 73, 79, 87, 90, 98, 99, 103, 108, 118, 122, 122, 123, 127, 131, 146, 148, 155, 156, 157, 160, 163, 165, 169, 182, 186, 186, 187, 187, 200, 202, 203, 216, 222, 224, 231, 232, 242, 244, 255, 259, 263, 264, 272, 275, 277, 280, 284, 291, 299, 306, 318, 319, 326, 398, 410, 412, 417, 417, 481, 513, 548, 552, 553, 565, 567, 568, 570, 571, 609, 615, 620, 631, 636], "highest_polar_longitudinal_frequency_cm-1": 640}, "ground_state": {"method": "r²SCAN+rVV10", "program": "dft", "energy_above_hull_meV_per_atom": 0, "magnetic_order": "none"}, "notes_on_the_results": {"notes": ["Of the 2.21 that the ions add to the mean permittivity, 0.41 comes from the vibration at 289 cm⁻¹ (kinetic energy 76% S and 14% Zr), 0.24 from that at 177 cm⁻¹ (48% Zr and 46% S) and 0.23 from that at 260 cm⁻¹ (89% S). The lowest vibration that adds 0.1 or more is at 155 cm⁻¹ (81% S and 13% Zr), and adds 0.15. The polar vibrations' mean frequency, weighted by what each adds and taken over inverse squares, is 246 cm⁻¹. That leaves out those under 154 cm⁻¹, which together add only 0.10.", "The lowest optical vibration's kinetic energy is 56% S, 32% Zr and 12% P, and the highest one's 63% P and 37% S.", "The structure's symmetry forbids piezoelectricity."], "on_the_method": {"known_error": "In our tests against measurements, in r²SCAN, electronic permittivities over 5, in transition metals' compounds, were typically 16% too high (12 crystals), and static ones under 20 in those compounds were 13% off (10, mostly measured at room temperature)."}}, "run_times": {"this_property": ["r²SCAN+rVV10 finite-difference Γ-point phonons with their ground state (40 atoms, 15 k-points): 6.5 min on 16 vCPUs (AMD EPYC).", "r²SCAN DFPT permittivity and Born charges with their ground state (40 atoms, 15 k-points, further k-points of its own for the field's response): 65 s on 16 vCPUs (AMD EPYC).", "Together these used 2.0 vCPU-hours."]}}